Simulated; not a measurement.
{"formula": "CaFe2O4", "space_group": "Pnma", "property": "relaxed structure and formation energy", "method": {"name": "r²SCAN+U (U = 2.5 eV on Fe)", "program": "dft", "known_error": "On oxides and halides with a U in our tests, it missed measured formation enthalpies by 0.03 eV per atom and volumes by 1% on average. Its competing phases and elements may have used any of our builds. Put on one zero, their energies agreed within 0.13 meV per atom in nine of ten, but about one magnetic run in fifty ended in another state."}, "notes": ["A learned potential took the relaxation's first steps, and DFT finished it. No distortion of lower symmetry was looked for, except any that an order of spins or orbitals brings, so the crystal may be unstable against one.", "The hull is built from a list of measured and predicted phases of these elements, in the same method. Most of those were relaxed by a learned potential and then loosely by DFT, which in a few left the potential's cell as it was.", "The energies of the metals with a U, and of O₂, F₂ and Cl₂, each have a shift that is fitted to measured formation enthalpies.", "A label such as Fe1 counts that element's sites, in the structure's order.", "The formation energy is relative to fcc Ca, Fe's fitted energy and O₂'s fitted energy.", "In our tests on oxides, the gap in r²SCAN with a U missed measured ones by 0.5 eV on average, and was about as often too wide as too narrow.", "r²SCAN+U can choose the wrong magnetic order, or give one to a crystal that really has none."], "values": {"formation_energy_eV_per_atom": -2.192, "energy_above_hull_meV_per_atom": 0, "band_gap_eV": 1.89, "gap_is_direct": true, "least_direct_gap_eV": 1.89, "density_g_per_cm3": 4.8, "volume_Å3_per_atom": 10.67, "magnetic_order": "ferrimagnetic", "kind_of_order_is_decided_in_this_method": true, "net_moment_μB_per_formula_unit": 0.0, "dimensions_of_bonding": 3, "is_polar": false, "nearest_neighbours_Å": {"Fe–O": 2.0, "Ca–O": 2.35}, "neighbours": {"Ca": "8 O at 2.35 to 2.56 Å", "Fe1 and Fe2": "6 O at 2.00 to 2.08 Å [FeO₆ octahedron, angles 81 to 103°]", "O1, O2 and O3": "3 Fe at 2.00 to 2.08 Å and 2 Ca at 2.35 to 2.49 Å", "O4": "3 Fe at 2.01 Å and 2 Ca at 2.54 and 2.56 Å"}, "shortest_distances_of_other_pairs_Å": {"Ca–Fe": 2.99, "Ca–Ca": 3.02, "Fe–Fe": 3.02}, "lowest_mixture_of_other_formulas": [{"formula": "Ca2Fe2O5", "space_group": "Pnma", "share_of_atoms": 0.643, "formation_energy_eV_per_atom": -2.452, "structure_is_from": "the Materials Project"}, {"formula": "Fe2O3", "space_group": "R-3c", "share_of_atoms": 0.357, "formation_energy_eV_per_atom": -1.703, "structure_is_from": "the Materials Project"}], "energy_above_that_mixture_meV_per_atom": -8}, "measured": ["The measured magnetic order is antiferromagnetic, in two patterns that coexist, by neutron diffraction, on a single crystal (Stock et al., arXiv:1606.04243, 2016).", "The measured Néel temperature is 200 K, by neutron diffraction, on a single crystal (Stock et al., arXiv:1606.04243, 2016).", "The measured speed of spin waves is 11.85 km/s, at 5 K, by inelastic neutron scattering, on a single crystal (Stock et al., arXiv:1606.04243, 2016).", "The measured heat capacity is 21.95 J/(K·mol of atoms), at 298 K (assessed by Robie and Hemingway, U.S. Geological Survey Bulletin 2131, 1995).", "The measured standard entropy is 20.77 J/(K·mol of atoms), at 298 K (assessed by Robie and Hemingway, U.S. Geological Survey Bulletin 2131, 1995).", "A real order can be non-collinear, or repeat over a longer distance than any of the few arrangements that are calculated.", "Measured: band gap 1.9 eV (orthorhombic).", "Measured: band gap 1.9 eV (p-type).", "Measured: density 4.81 g/cm³.", "Measured: density 4.68 g/cm³.", "Measured: formation enthalpy -363.37 kcal/mol (298 K)."], "structure": {"cell": {"a": 9.228, "b": 3.021, "c": 10.714}, "sites": [["Ca", "4c", 0.2437, 0.25, 0.1545], ["Fe", "4c", 0.0664, 0.25, 0.3877], ["Fe", "4c", 0.082, 0.25, 0.895], ["O", "4c", 0.0822, 0.25, 0.5737], ["O", "4c", 0.2927, 0.25, 0.8367], ["O", "4c", 0.3803, 0.25, 0.5244], ["O", "4c", 0.4759, 0.25, 0.2825]], "relaxed_in": "r²SCAN+U (U = 2.5 eV on Fe)", "before_relaxation": {"source": "a calculated one from the Materials Project", "space_group": "Pnma", "cell": {"a": 9.243, "b": 3.026, "c": 10.723}, "sites": [["Ca", "4c", 0.2434, 0.25, 0.1563], ["Fe", "4c", 0.0678, 0.25, 0.3898], ["Fe", "4c", 0.0802, 0.25, 0.8957], ["O", "4c", 0.0823, 0.25, 0.5733], ["O", "4c", 0.2948, 0.25, 0.8358], ["O", "4c", 0.3801, 0.25, 0.5245], ["O", "4c", 0.4745, 0.25, 0.2832]]}}, "notes_on_the_results": {"notes": ["Through its 8 O, Ca shares faces with 2 Ca and 2 Fe, edges with 5 Fe, and corners with 2 Ca and 8 Fe. Through its 6 O, Fe1 shares faces with 2 Ca, edges with 4 Fe, and corners with 6 Ca and 4 Fe (Fe–O–Fe 121 to 131°). Through its 6 O, Fe2 shares edges with 5 Ca and 4 Fe, and corners with 2 Ca and 4 Fe (Fe–O–Fe 121 to 131°).", "Another structure of this formula, one from the Materials Project in space group Cmcm, lies 21 meV per atom above the crystal.", "The relaxed crystal is itself among the listed phases, one from the Materials Project, and the Materials Project or the COD lists a sample in its space group.", "Its opposed Fe moments are equal, as in an antiferromagnet, and it counts as ferrimagnetic only because no symmetry relates their sites.", "Occupations of the d shells' natural orbitals, out of 1 for each spin, with U = 2.5 eV on Fe: Fe1, majority 1.00 × 3, 0.99 × 2 and minority 0.28, 0.26, 0.10, 0.09, 0.08; Fe2, majority 1.00 × 3, 0.99 × 2 and minority 0.27 × 2, 0.09 × 2, 0.08.", "The band gap is direct, at a point near k = (0, 0, 0.39). Both edges of the gap belong to the spin of the negative moments. The conduction bands are as low at a point near k = (0.34, 0, 0), to within 0.01 eV. Here k is in the reciprocal axes of the conventional cell."]}, "run_times": {"relaxation_and_ground_state": ["The learned potential PET-OMat, first guess at the structure, which DFT may not use (28 atoms): 9 s on 4 vCPUs (AMD EPYC).", "r²SCAN+U single point, 14 runs (28 atoms): from 16 s (32 k-points, light settings) to 44 s (40 k-points, spin-polarised) on 4 vCPUs (AMD EPYC), summing to 6.8 min.", "r²SCAN+U single point, 46 runs (spin-polarised): from 7 s (28 atoms, 32 k-points, light settings) to 20 s (56 atoms, 24 k-points, light settings) on 16 vCPUs (AMD EPYC), summing to 10 min.", "r²SCAN+U relaxation, 3 runs (28 atoms, 32 k-points, spin-polarised, 5 steps): 15 to 20 s each on 16 vCPUs (AMD EPYC), summing to 51 s.", "r²SCAN+U single point with band energies, 3 runs (28 atoms, 132 k-points, spin-polarised): from 21 s (bands at 7 k-points) to 38 s (bands at 76 k-points) on 16 vCPUs (AMD EPYC), summing to 86 s.", "Together these used 3.9 vCPU-hours."]}}